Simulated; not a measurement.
{"formula": "NaLiMnCl6", "space_group": "P312", "property": "magnetic ordering temperature, exchange couplings and magnons", "method": {"name": "r²SCAN+U (U = 1.7 eV on Mn) fit to collinear orders' energies, with a classical Monte Carlo", "program": "The DFT code and UppASD 6.0.2", "known_error": "On oxides and fluorides with a U it was mostly too low, and came within a quarter of the measured ordering temperature for 7 of 9 in our first test but only 1 of 11 in a second, where it gave 0.1 to 2 times the measured one, and it was far too high for a ferromagnetic iodide."}, "notes": ["These values belong to the calculated collinear order, which may well not be the real one, and another order would have others.", "The couplings are from the energies of collinear orders, with the relaxed crystal held. 14 runs were made, in cells of up to 36 atoms. The k-meshes have 12 to 32 points.", "The Curie–Weiss temperature is much rougher than an ordering temperature, and can have the wrong sign where couplings compete.", "A coupling's neighbours are the number of such pairs that an atom of its first site has, on average.", "With the same couplings, quantum spins S would have mean-field and Curie–Weiss temperatures (S + 1)/S times as large as these classical ones.", "With a U the couplings and magnons may still be too strong. Classical spins order too low, which can hide that in the temperature.", "The remaining notes are on the crystal's structure and ground state.", "In our tests on five chlorides and bromides, the gap in r²SCAN with a U was up to 1.5 eV too narrow.", "r²SCAN+U can choose the wrong magnetic order, or give one to a crystal that really has none."], "caution": "The crystal's structure or ground state is in some doubt; see the notes after the results.", "values": {"curie_temperature_K": 9.9, "mean_field_temperature_K": 15, "curie_weiss_temperature_K": 15, "model_keeps_the_order": true, "magnon_bandwidth_meV": 4.1, "spin_wave_stiffness_meV_Å2": 11, "exchange_stiffness_pJ_per_m": 0.06, "mean_spins_with_what_they_induce_μB": {"Mn": 3.0}, "chief_couplings": [{"pair": "Mn–Mn", "distance_Å": 6.06, "neighbours": 2, "J_meV": -0.02}, {"pair": "Mn–Mn", "distance_Å": 6.24, "neighbours": 6, "J_meV": 0.63}, {"pair": "Mn–Mn", "distance_Å": 8.7, "neighbours": 6, "J_meV": 0.03}]}, "structure": {"cell": {"a": 6.243, "c": 6.056}, "sites": [["Na", "1a", 0, 0, 0], ["Li", "1d", "1/3", "2/3", 0.5], ["Mn", "1f", "2/3", "1/3", 0.5], ["Cl", "6l", 0.3748, 0.0255, 0.7196]], "relaxed_in": "r²SCAN+U (U = 1.7 eV on Mn)", "starting_structure": "a calculated one from the Alexandria database"}, "ground_state": {"method": "r²SCAN+U", "program": "dft", "energy_above_hull_meV_per_atom": 27, "magnetic_order": "ferromagnetic", "kind_of_order_is_decided_in_this_method": false}, "notes_on_the_results": {"notes": ["They are fitted to E = −Σ J e·e over pairs of unit vectors, so a positive J favours parallel spins. There are 4 couplings, out to 8.7 Å, which take in those of longer bonds. Of the couplings, 1 is too small to tell from none, and taken as none. The fit misses the energies by 0.01 meV per spin, where those energies span 2.7 meV per spin.", "All of one atom's couplings add up to: Mn +3.96 meV.", "In the model this order is stable against every small turn, so no spiral, canting or other order lies lower.", "The magnons are from linear spin-wave theory without anisotropy. Their stiffness is the geometric mean of three principal values that run from 2.0 to 26 meV Å².", "The remaining notes are on the crystal's structure and ground state.", "The magnetic order is undecided, since the lowest states are too close to rank with confidence.", "The gap depends on the order: in r²SCAN+U and on the same k-points, another state, with opposed spins and no net moment, has a gap that is 0.14 eV wider."]}, "run_times": {"this_property": ["r²SCAN+U single point, 6 runs (18 atoms, spin-polarised): from 17 s (32 k-points) to 36 s (24 k-points) on 4 vCPUs (Intel Xeon), summing to 2.6 min.", "r²SCAN+U single point, 8 runs (36 atoms, spin-polarised): from 8 s (15 k-points) to 36 s (12 k-points) on 16 vCPUs, summing to 2.7 min.", "UppASD, classical Heisenberg Monte Carlo temperature scan with the model's ground state and spin waves (1 spin and 7 couplings per cell, supercells of some thousands of spins): 27 s on 16 vCPUs (AMD EPYC).", "Together these used 61 vCPU-minutes."]}}